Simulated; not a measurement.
{"formula": "La3Al2Sn4", "space_group": "C2/m", "property": "optical response and colour of a metal", "method": {"name": "r²SCAN", "program": "dft", "known_error": "In our tests on 21 metals, its reflectance near 633 nm missed the measured one by 4 percentage points in the median, but by 19 to 28 in copper, TiN and AuAl₂, and in an earlier test by 38 in VN."}, "notes": ["The spectrum is that of independent particles, without local fields or spin–orbit coupling. The free electrons' damping isn't calculated, but taken as 0.1 eV. The transitions between bands are smeared by 0.1 eV, and their lifetimes, which would smooth peaks and dips, are left out.", "A reflectance is a flat surface's at normal incidence, and the colour is that of its mirror reflection in daylight. They and ε are means over polarisations. The film is free-standing and has that mean ε, and the sunlight is AM1.5G. The sphere is far smaller than the wavelength, and a value for a range is a mean over photon energy. The dip is the lowest clear local minimum from 390 to 750 nm, and its place is only rough.", "r²SCAN misplaces the f levels of La, so the transitions from or to them are unreliable.", "The lowest plasmon is taken as the first energy at which ε₁ rises through zero with an ε₂ under 2, or under 5 if that zero is sharp. The strongest peak of energy loss can lie far higher. Over 8 eV ε₁ often grazes zero, so the plasmon can be many eV wide, and another zero could have counted. Its energy hasn't been tested against measurement."], "structure": {"cell": {"a": 12.116, "b": 4.639, "c": 9.578, "beta": 112.51}, "sites": [["La", "2a", 0, 0, 0], ["La", "4i", 0.3756, 0, 0.3118], ["Al", "4i", 0.3162, 0, 0.6632], ["Sn", "4i", 0.0928, 0, 0.3953], ["Sn", "4i", 0.2915, 0, 0.9369]], "relaxed_in": "r²SCAN", "starting_structure": "a guess, made by putting other elements into a known structure and scaling its cell"}, "values": {"unscreened_plasma_energy_of_free_electrons_eV": 2.94, "least_unscreened_plasma_energy_over_polarisations_eV": 2.69, "polarisation_of_plasmon_and_onset": "in the direction in which the crystal conducts best", "lowest_plasmon_eV": 12.98, "interband_onset_eV": null, "reflectance_percent": {"450 nm": 50, "550 nm": 51, "633 nm": 54, "650 nm": 54}, "permittivity_at_633_nm": {"ε1": 0.02, "ε2": 20}, "dip_in_reflectance": {"wavelength_nm": 460, "reflectance_percent": 50}, "interband_ε2": {"0.5 eV": 64, "0.75 eV": 44, "1 eV": 33, "1.25 eV": 29, "1.5 eV": 29, "2 eV": 19, "3 eV": 18, "5 eV": 7.6}, "colour_CIELAB": {"L*": 77, "a*": 2, "b*": 1, "C*": 2}, "sunlight_absorbed_by_an_opaque_piece_percent": 43, "daylight_through_a_10_nm_film_percent": 24, "width_of_hyperbolic_range_eV": 0.0, "absorption_of_a_small_sphere_in_water_um2_per_um3": {"400 to 700 nm": 14, "700 to 1350 nm": 4.9}, "mean_interband_ε2_from_800_to_2500_nm": 37}, "ground_state": {"method": "r²SCAN", "program": "dft", "energy_above_hull_meV_per_atom": 66, "magnetic_order": "none"}, "notes_on_the_results": {"notes": ["The free electrons' plasma energy is 2.94 eV (3.2 along b, 2.9 at 23° from c and 2.7 at 45° from a). The plasmon is given for light polarised in the direction in which the crystal conducts best. That polarisation's ε₁ first rises through zero at 1.11 eV, but with an ε₂ of 32 that is too damped to count as a plasmon. The lowest zero that is sharp, or has little loss, is the plasmon at 12.98 eV.", "For light polarised in the direction in which the crystal conducts best, the ε₂ of the transitions between bands is already over 1 at 0.3 eV, the lowest energy that is looked at, so no onset is given. A clear window, in which it stays under 1 just above the plasmon, is looked for only where the plasmon lies under 5 eV.", "At 633 nm, by axis, ε is −4.6 + 20i at 10° from c, 0.79 + 20i along b and 3.9 + 19i nearly perpendicular to the bc plane. Depending on the polarisation, the reflectance runs from 50 to 59%, a contrast of 9 points.", "The absorption of a small sphere of it in water has no strong, clear peak between 0.5 and 5 eV, but rises to 69 μm² per μm³ by 5 eV. The sphere's plasmon needs ε₁ near −3.5 and a small ε₂.", "From 1.34 eV to 2.62 eV, ε₁ is negative for one polarisation and positive for another, and that is the widest of several such stretches. But to count as hyperbolic it has to be larger in size than ε₂ in both, and no such range is 0.05 eV wide. Within that stretch it comes nearest at 1.76 eV, where ε is −6.8 + 26i at 14° from c and 4.7 + 20i at 37° from a."]}, "run_times": {"this_property": ["r²SCAN single point with independent-particle optics (9 atoms, 240 k-points, 120-point k-mesh for the optics, 153 bands, k·p interpolation between the k-points): 2.7 min on 4 vCPUs (AMD EPYC)."]}}